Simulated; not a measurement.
{"material": "amorphous SiO₂/largely crystalline HfO₂ with an oxide layer of 75% Ca and 25% Ti", "family": "dipole layers between amorphous silica and largely crystalline hafnia", "design": {"dopant": "Ti", "codopant": "Ca", "share": 75}, "added_cations_1e14_per_cm2": {"Ca": 5.44, "Ti": 1.81}, "method": "Learned potentials made this structure. NEP89 quenched the two films, and PET-MAD relaxed them, and then, with every mass set to 25 u, melted the middle of the stack at 5000 K, held it at 3200 K for 4.5 ps, cooled it to 1400 K in 9 ps and then to 100 K, and relaxed it. r²SCAN at 500 eV (PAW, Γ point, dipole correction) then relaxed it for up to 12 steps, towards 0.12 eV/Å. Atoms tagged 0 stayed where the potentials put them, and those tagged 2 moved as one body. The undoped stacks' and crystalline oxides' values were calculated beforehand in the DFT code, with the same PAW files. A threshold shift is the vacuum step of a blank, which is the same stack with a layer of HfO₂, less this stack's.", "check_against_measurements": "This method missed its check: for six elements, differences between mean shifts were 0.32 V off, where 0.25 was allowed and predicting no change gives 0.44. That supports a large change's direction, and not its size. The other quantities are unchecked. No measured shift was compared for Ca. Measured with Ti alone, in other stacks: about +0.25 V for 1 nm of its oxide (Maeng et al., Applied Physics Letters 96, 082905, 2010).", "limits": "There is no silicon channel, gate metal or fixed charge, and the layer was put at the interface by hand. The potentials have no explicit long-range electrostatics. PET-MAD's energies favour large dipoles more than r²SCAN's do, so it probably exaggerates differences between layers. The slab's free faces can set its gap. The melt's height is fixed by an assumed volume for each oxide, which the added thickness mostly repeats.", "note": "This is one small glass. Its step scatters from glass to glass by 0.6 to 1.2 V, depending on the layer, so only the mean of many is a prediction. A state's shares are as the DFT code divides it among the atoms, and another division would give other shares.", "zero_of_the_shifts": "The blank only adds HfO₂ to HfO₂, which should shift nothing, yet its vacuum step lies 0.26 ± 0.05 V from that of the stack with no layer, for an unknown cause. So the zero of these shifts is unsure by about that much, and those from the blank were mostly more negative than the measured ones.", "threshold_shift_of_all_cells_V": {"mean": -0.563, "standard_error": 0.072, "cells": 128, "mean_from_the_stack_with_no_layer": -0.298}, "r2SCAN": {"vacuum_step_hafnia_less_silica_eV": -1.072, "slab_gap_eV": 3.108, "highest_filled_state_shares": {"O": 0.94, "Si": 0.03, "Hf": 0.0, "Ca": 0.02, "Ti": 0.0}, "lowest_empty_state_shares": {"O": 0.19, "Si": 0.01, "Hf": 0.03, "Ca": 0.01, "Ti": 0.76}, "threshold_shift_V": -0.499, "largest_force_left_eV_per_angstrom": 0.059, "dopants": {"Ca": {"effective_coordination_number": 4.72, "oxygen_bond_angstrom": 2.353, "share_of_its_oxygens_on_Si": 0.82, "share_of_its_oxygens_on_Hf": 0.27}, "Ti": {"effective_coordination_number": 4.02, "oxygen_bond_angstrom": 1.861, "share_of_its_oxygens_on_Si": 0.6, "share_of_its_oxygens_on_Hf": 0.3}}, "Si_O_Si_bridges": 37, "oxygens_on_one_Si": 23, "O_O_bonds": 0}, "structure_from_the_learned_potentials": {"cell_angstrom": [10.5, 10.5, 29.0], "elements": "O Si Si O O Si Si O O Si O O O O O O Si Si O O O O O Si O O O O O Si O O Si Si Si O O O O O Si O Si O O Si O Si O O O O O O Si Si Si O Si O Si O O O O O Si Si Si O O O O O O O Hf O O Hf Hf O Hf O Hf O O Hf O O O Hf O O Hf O Hf O O Hf O O O O Hf O O O Hf Hf O O O Hf O Hf O Hf O O O Hf O Hf O Hf O O O Hf O O Hf O O Hf O Hf O O O Hf O O Ca Ti O O O Ca O O Ca O O O Ca O Ca O Ti Ca", "tags": "011101101001001000001100111100000101100011010011010001100011010011011000122121121211212112122221111211222212211222212111211221121211122122112122111111111111111111", "positions_angstrom": [[3.617, 1.126, 7.503], [0.737, 6.687, 14.505], [7.307, 2.161, 11.244], [8.191, 1.052, 10.368], [2.63, 7.328, 5.676], [9.3, 8.766, 15.433], [4.632, 7.698, 16.921], [6.095, 4.151, 5.914], [0.485, 3.416, 10.769], [1.507, 3.139, 6.299], [9.418, 0.23, 6.13], [1.837, 8.0, 10.192], [2.141, 4.634, 6.06], [0.182, 6.115, 6.122], [6.149, 7.888, 17.622], [10.441, 2.784, 5.967], [6.279, 2.517, 6.104], [1.749, 6.162, 6.452], [7.219, 9.412, 6.982], [8.988, 1.961, 8.053], [1.286, 1.353, 12.17], [1.704, 6.71, 13.182], [2.459, 2.173, 5.402], [8.832, 9.543, 7.083], [0.583, 2.119, 15.081], [4.223, 8.643, 10.98], [9.17, 6.868, 11.631], [9.44, 5.975, 19.213], [9.32, 8.074, 6.687], [2.61, 7.685, 8.772], [4.846, 8.746, 6.443], [6.202, 2.205, 7.703], [6.778, 5.261, 6.904], [5.925, 7.311, 12.652], [9.443, 6.507, 7.058], [0.316, 0.956, 9.773], [6.169, 2.828, 10.249], [1.699, 2.822, 7.894], [9.465, 6.393, 8.69], [7.808, 2.2, 5.652], [9.701, 1.244, 15.395], [6.038, 6.821, 11.062], [3.26, 8.761, 6.22], [9.776, 6.022, 14.056], [5.09, 1.649, 5.387], [9.194, 1.832, 6.428], [2.731, 1.818, 10.048], [1.204, 1.973, 10.71], [9.324, 9.931, 8.582], [7.15, 6.466, 13.37], [3.969, 6.852, 9.086], [2.619, 8.9, 7.698], [6.53, 4.688, 8.404], [1.563, 5.81, 15.593], [2.252, 2.35, 15.124], [3.077, 2.262, 8.53], [6.088, 8.315, 7.349], [6.265, 6.781, 6.859], [8.713, 6.937, 13.169], [4.177, 9.095, 16.234], [3.602, 1.123, 5.872], [4.14, 6.401, 16.137], [8.343, 5.433, 6.559], [1.749, 6.509, 8.06], [6.246, 8.874, 12.953], [6.566, 1.261, 12.348], [5.746, 3.326, 8.781], [9.318, 0.935, 9.25], [5.056, 7.632, 10.063], [5.972, 8.356, 8.982], [3.092, 10.142, 5.37], [4.138, 3.494, 8.63], [1.421, 6.186, 19.98], [0.24, 7.928, 21.607], [0.289, 9.68, 23.562], [6.62, 9.655, 19.84], [1.654, 9.678, 22.087], [8.702, 7.75, 16.638], [5.751, 2.7, 17.849], [6.903, 2.671, 22.105], [7.827, 6.508, 18.23], [5.492, 0.926, 21.617], [7.775, 2.548, 18.01], [8.724, 0.607, 18.524], [9.495, 4.422, 23.197], [10.126, 10.235, 15.956], [8.347, 9.675, 23.627], [0.153, 4.442, 19.568], [1.371, 2.696, 19.998], [8.015, 4.421, 21.819], [4.087, 2.633, 19.835], [6.903, 6.172, 22.105], [3.09, 9.676, 23.621], [8.349, 6.175, 23.627], [1.654, 2.677, 22.084], [5.626, 0.758, 14.801], [5.137, 8.275, 19.675], [2.593, 9.356, 12.991], [6.066, 0.214, 17.565], [6.906, 9.673, 22.101], [0.835, 9.71, 19.787], [4.044, 9.836, 19.825], [5.533, 2.671, 23.578], [5.488, 4.421, 21.619], [1.653, 6.178, 22.087], [2.769, 7.928, 21.803], [7.365, 4.604, 17.952], [8.018, 7.923, 21.814], [9.493, 7.924, 23.197], [5.474, 4.155, 19.31], [8.721, 8.316, 19.054], [5.489, 7.917, 21.618], [8.348, 2.671, 23.63], [9.495, 0.925, 23.196], [5.534, 6.17, 23.578], [0.166, 7.816, 19.458], [0.238, 4.426, 21.606], [5.18, 0.98, 19.391], [3.703, 1.02, 17.796], [2.845, 3.264, 16.305], [0.29, 2.677, 23.563], [2.679, 2.771, 18.282], [6.766, 2.542, 20.006], [4.236, 4.425, 23.199], [5.533, 9.674, 23.568], [2.373, 6.004, 17.502], [6.422, 6.257, 19.794], [2.772, 0.926, 21.801], [1.225, 4.387, 17.94], [4.237, 7.924, 23.199], [3.762, 4.738, 18.457], [1.205, 7.66, 17.771], [0.021, 1.088, 19.427], [2.768, 4.43, 21.803], [0.289, 6.175, 23.564], [7.722, 9.566, 17.773], [0.243, 0.931, 21.605], [4.238, 0.924, 23.198], [8.743, 2.151, 16.32], [8.3, 3.31, 11.744], [8.02, 0.924, 21.81], [7.132, 10.447, 13.8], [3.091, 2.676, 23.614], [3.091, 6.178, 23.618], [3.397, 5.221, 14.289], [2.853, 7.962, 12.143], [8.805, 8.477, 13.83], [2.721, 3.061, 13.756], [2.922, 0.842, 15.258], [1.755, 9.795, 16.843], [9.378, 2.944, 19.24], [0.366, 8.118, 15.175], [9.237, 4.846, 10.35], [8.962, 1.05, 13.951], [1.144, 1.323, 17.865], [3.794, 7.487, 18.328], [10.25, 2.857, 12.949], [4.398, 6.908, 13.062], [3.414, 0.946, 12.799], [7.804, 9.747, 15.685], [4.634, 0.41, 16.267], [10.09, 8.103, 10.04]]}, "structure_after_r2SCAN": {"cell_angstrom": [10.5, 10.5, 29.0], "elements": "O Si Si O O Si Si O O Si O O O O O O Si Si O O O O O Si O O O O O Si O O Si Si Si O O O O O Si O Si O O Si O Si O O O O O O Si Si Si O Si O Si O O O O O Si Si Si O O O O O O O Hf O O Hf Hf O Hf O Hf O O Hf O O O Hf O O Hf O Hf O O Hf O O O O Hf O O O Hf Hf O O O Hf O Hf O Hf O O O Hf O Hf O Hf O O O Hf O O Hf O O Hf O Hf O O O Hf O O Ca Ti O O O Ca O O Ca O O O Ca O Ca O Ti Ca", "tags": "011101101001001000001100111100000101100011010011010001100011010011011000122121121211212112122221111211222212211222212111211221121211122122112122111111111111111111", "positions_angstrom": [[3.617, 1.126, 7.503], [0.673, 6.66, 14.459], [7.289, 2.149, 11.237], [8.183, 1.042, 10.366], [2.63, 7.328, 5.676], [9.218, 8.727, 15.409], [4.506, 7.638, 16.87], [6.095, 4.151, 5.914], [0.501, 3.408, 10.785], [1.507, 3.139, 6.299], [9.418, 0.23, 6.13], [1.821, 7.995, 10.182], [2.141, 4.634, 6.06], [0.182, 6.115, 6.122], [6.013, 7.835, 17.57], [10.441, 2.784, 5.967], [6.279, 2.517, 6.104], [1.749, 6.162, 6.452], [7.219, 9.412, 6.982], [8.988, 1.961, 8.053], [1.258, 1.305, 12.153], [1.652, 6.7, 13.146], [2.459, 2.173, 5.402], [8.832, 9.543, 7.083], [0.485, 2.085, 15.065], [4.204, 8.642, 10.971], [9.113, 6.86, 11.599], [9.283, 5.912, 19.175], [9.32, 8.074, 6.687], [2.61, 7.685, 8.772], [4.846, 8.746, 6.443], [6.202, 2.205, 7.703], [6.778, 5.261, 6.904], [5.883, 7.279, 12.637], [9.443, 6.507, 7.058], [0.316, 0.968, 9.752], [6.16, 2.821, 10.244], [1.699, 2.822, 7.894], [9.465, 6.393, 8.69], [7.808, 2.2, 5.652], [9.607, 1.203, 15.382], [6.008, 6.799, 11.05], [3.26, 8.761, 6.22], [9.721, 5.989, 13.999], [5.09, 1.649, 5.387], [9.194, 1.832, 6.428], [2.732, 1.813, 10.045], [1.208, 1.962, 10.71], [9.324, 9.931, 8.582], [7.106, 6.437, 13.359], [3.969, 6.852, 9.086], [2.619, 8.9, 7.698], [6.53, 4.688, 8.404], [1.477, 5.753, 15.532], [2.148, 2.312, 15.104], [3.077, 2.262, 8.53], [6.088, 8.315, 7.349], [6.265, 6.781, 6.859], [8.659, 6.919, 13.136], [4.06, 9.048, 16.203], [3.602, 1.123, 5.872], [4.041, 6.339, 16.084], [8.343, 5.433, 6.559], [1.749, 6.509, 8.06], [6.197, 8.843, 12.924], [6.528, 1.254, 12.328], [5.746, 3.326, 8.781], [9.314, 0.936, 9.252], [5.046, 7.636, 10.058], [5.972, 8.356, 8.982], [3.092, 10.142, 5.37], [4.138, 3.494, 8.63], [1.253, 6.113, 19.949], [0.056, 7.858, 21.566], [0.104, 9.609, 23.521], [6.448, 9.586, 19.791], [1.47, 9.607, 22.046], [8.603, 7.708, 16.598], [5.591, 2.675, 17.788], [6.719, 2.6, 22.064], [7.676, 6.438, 18.186], [5.308, 0.855, 21.576], [7.614, 2.471, 17.968], [8.587, 0.537, 18.481], [9.311, 4.352, 23.156], [10.035, 10.193, 15.935], [8.163, 9.605, 23.586], [-0.013, 4.376, 19.522], [1.21, 2.638, 19.958], [7.83, 4.35, 21.778], [3.93, 2.571, 19.795], [6.719, 6.102, 22.064], [2.906, 9.605, 23.58], [8.165, 6.105, 23.586], [1.47, 2.606, 22.043], [5.493, 0.69, 14.737], [4.979, 8.202, 19.633], [2.568, 9.321, 12.994], [5.956, 0.197, 17.522], [6.722, 9.602, 22.06], [0.664, 9.643, 19.726], [3.878, 9.76, 19.776], [5.349, 2.601, 23.536], [5.303, 4.35, 21.578], [1.469, 6.107, 22.046], [2.585, 7.858, 21.762], [7.235, 4.535, 17.949], [7.833, 7.852, 21.772], [9.309, 7.854, 23.156], [5.332, 4.102, 19.263], [8.559, 8.243, 19.025], [5.305, 7.846, 21.577], [8.164, 2.6, 23.589], [9.311, 0.854, 23.155], [5.35, 6.099, 23.537], [0.004, 7.74, 19.412], [0.053, 4.356, 21.564], [5.013, 0.908, 19.361], [3.564, 0.957, 17.752], [2.73, 3.226, 16.287], [0.106, 2.607, 23.522], [2.534, 2.716, 18.256], [6.598, 2.45, 19.953], [4.052, 4.355, 23.158], [5.348, 9.603, 23.527], [2.236, 5.936, 17.458], [6.26, 6.198, 19.75], [2.587, 0.855, 21.76], [1.082, 4.332, 17.903], [4.052, 7.854, 23.158], [3.623, 4.69, 18.434], [1.056, 7.577, 17.736], [-0.134, 1.032, 19.383], [2.583, 4.359, 21.762], [0.105, 6.105, 23.522], [7.587, 9.5, 17.74], [0.058, 0.86, 21.564], [4.053, 0.854, 23.156], [8.631, 2.106, 16.29], [8.29, 3.295, 11.725], [7.836, 0.853, 21.769], [7.054, 10.424, 13.78], [2.906, 2.606, 23.573], [2.906, 6.108, 23.577], [3.329, 5.169, 14.234], [2.828, 7.938, 12.129], [8.744, 8.454, 13.796], [2.625, 3.022, 13.739], [2.816, 0.81, 15.23], [1.656, 9.744, 16.875], [9.215, 2.88, 19.194], [0.286, 8.076, 15.145], [9.26, 4.844, 10.357], [8.887, 1.01, 13.927], [0.997, 1.272, 17.829], [3.646, 7.437, 18.262], [10.206, 2.799, 12.935], [4.357, 6.875, 13.039], [3.388, 0.902, 12.824], [7.707, 9.716, 15.653], [4.522, 0.361, 16.231], [10.074, 8.107, 10.046]]}, "run_times": ["melt and quench of 2 cells with the learned potential PET-MAD, 64 runs (162 atoms): 3,599 to 6,695 s each on 4 vCPUs (AMD EPYC, Intel Xeon).", "r²SCAN relaxation, 128 runs (162 atoms): 122 to 796 s each on 16 vCPUs (AMD EPYC, Intel Xeon).", "HSE06 single point, 4 runs (162 atoms): 448 to 781 s each on 16 vCPUs (AMD EPYC, Intel Xeon)."]}